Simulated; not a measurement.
{"formula": "Rb3Sn2I5Cl2", "space_group": "I4/mmm", "property": "Bader charges", "method": {"name": "r²SCAN+rVV10, with Bader's analysis of the density", "program": "our DFT code", "known_error": "In our tests on over 100 crystals, our DFT code's and VASP's mean charges of an element differed by 0.01 e in the median, and by about 0.3 e at most, in perchlorates, where our DFT code's match a calculation with all the electrons."}, "notes": ["Sites are numbered by element in the order of the structure's list, and are given only where an element's atoms differ by 0.05 e or more.", "A Bader charge is not an oxidation state: in a salt it's usually smaller, and in an alloy it also counts how the atoms share the space.", "Our own script averages the atoms' charges, and gives any maximum of the density on a bond between two like atoms of a non-metal or metalloid to those atoms.", "The values leave out spin–orbit coupling.", "The remaining notes are on the crystal's structure and ground state.", "With spin–orbit coupling a gap in r²SCAN+rVV10 is usually too narrow, so it needn't be nearer the real one than the gap without."], "caution": "The crystal's structure or ground state is in some doubt; see the notes after the results.", "values": {"mean_charges_e": {"Rb": 0.88, "Sn": 1.05, "I": -0.64, "Cl": -0.77}, "charges_of_unlike_sites_e": {"I1": -0.68, "I2": -0.63}, "mean_basin_volumes_Å3": {"Rb": 33.4, "Sn": 23.0, "I": 54.1, "Cl": 40.6}}, "structure": {"cell": {"a": 6.177, "c": 28.424}, "sites": [["Rb", "2a", 0, 0, 0], ["Rb", "4e", 0, 0, 0.1835], ["Sn", "4e", 0, 0, 0.3872], ["I", "2b", 0, 0, 0.5], ["I", "8g", 0, 0.5, 0.1068], ["Cl", "4e", 0, 0, 0.2941]], "relaxed_in": "r²SCAN+rVV10", "starting_structure": "a calculated one from the Alexandria database"}, "ground_state": {"method": "r²SCAN+rVV10", "program": "our DFT code", "energy_above_hull_meV_per_atom": 98, "magnetic_order": "none"}, "notes_on_the_results": {"notes": ["The basins leave out 8% of the cell, where the density is under 0.001 electrons per bohr³.", "The remaining notes are on the crystal's structure and ground state.", "At its size, the gap in r²SCAN+rVV10 is typically 20 to 40% too narrow, by our tests, and can be under half the real one."]}, "run_times": {"this_property": ["Our DFT code, r²SCAN+rVV10 single point with Bader charges (12 atoms, 72 k-points): 55 s on 4 vCPUs (Intel Xeon)."]}}